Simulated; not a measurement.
{"material": "amorphous Hf₅₉Ta₂₂Al₁₉ oxide", "nominal_atomic_percent": {"Al": 6.3, "Hf": 19.57, "O": 66.83, "Ta": 7.3}, "how_its_cells_were_made": "The learned potential PET-MAD-S 1.6 cooled 6 melts of about 102 atoms (starting temperature 4200 to 4500 K) at 92 to 99 K/ps, with its pressure corrected to DFT's, to 45% of their starting temperature, and then to 300 K in a few ps. VASP, in r²SCAN+rVV10 without spin, then relaxed each glass's atoms and volume at 0 K. Springs kept the hot anions from pairing. So fast a quench leaves more disorder than a real glass has, and the composition may really crystallise or unmix.", "cell": "Number 4 of 6. One cell's values scatter about the glass's.", "atoms_in_the_cell": {"Al": 6, "Hf": 20, "O": 69, "Ta": 8}, "structure": {"method": "A learned potential's quench, last relaxed in r²SCAN+rVV10 by our DFT code.", "cubic_cell_side_angstrom": 10.675, "positions_angstrom": {"Al": [[7.97, 4.89, 6.49], [1.93, 6.24, 3.64], [3.91, 4.87, 1.22], [9.34, 2.43, 6.22], [8.95, 2.25, 1.78], [1.52, 6.43, 0.14]], "Hf": [[8.32, 10.65, 3.96], [0.93, 0.27, 0.9], [5.88, 2.98, 2.6], [10.43, 2.07, 9.11], [6.49, 9.0, 9.57], [7.59, 5.67, 1.37], [6.25, 1.87, 7.06], [3.77, 1.21, 5.09], [0.68, 0.54, 4.03], [1.57, 3.25, 1.98], [2.76, 4.08, 9.09], [9.87, 7.83, 5.8], [4.44, 0.68, 10.27], [7.04, 2.69, 10.13], [5.81, 9.37, 5.7], [10.48, 8.83, 9.18], [3.4, 7.79, 8.76], [8.38, 10.2, 7.32], [4.39, 4.77, 6.1], [10.3, 8.26, 2.42]], "O": [[1.93, 10.6, 5.52], [6.08, 3.42, 8.46], [10.1, 3.51, 2.34], [4.1, 9.9, 4.56], [10.01, 0.76, 2.3], [7.26, 5.07, 10.07], [8.49, 9.26, 2.3], [1.21, 7.94, 6.11], [0.27, 2.61, 7.05], [7.89, 4.67, 3.3], [8.74, 1.53, 7.8], [0.63, 5.46, 6.72], [5.27, 7.36, 5.04], [7.69, 3.18, 6.1], [6.59, 9.14, 7.56], [1.72, 8.72, 8.77], [9.69, 7.27, 7.81], [4.05, 5.6, 7.92], [7.6, 3.51, 1.26], [2.68, 3.69, 7.09], [4.73, 8.26, 2.27], [1.83, 1.35, 2.55], [3.46, 6.02, 2.56], [1.34, 7.11, 1.86], [2.68, 7.86, 3.87], [1.36, 9.59, 2.62], [6.23, 0.97, 9.06], [0.84, 2.23, 0.37], [0.38, 0.25, 9.52], [2.13, 4.79, 0.6], [10.06, 3.74, 5.1], [5.59, 2.08, 0.71], [2.75, 5.38, 5.14], [6.07, 10.09, 0.66], [5.37, 4.7, 4.26], [10.18, 9.57, 7.16], [5.0, 1.66, 3.69], [4.85, 0.42, 6.62], [8.9, 2.0, 10.53], [6.89, 7.05, 2.88], [6.47, 9.74, 3.71], [1.95, 2.33, 4.82], [8.46, 9.55, 9.26], [8.81, 6.0, 5.39], [4.45, 9.54, 9.35], [3.0, 10.22, 0.83], [4.8, 2.83, 6.06], [8.98, 4.64, 7.98], [3.68, 3.37, 2.09], [10.18, 9.41, 4.19], [10.66, 9.12, 0.58], [10.55, 6.74, 10.11], [5.63, 5.14, 1.77], [7.64, 1.62, 2.9], [7.2, 0.5, 5.8], [0.66, 3.94, 9.19], [8.12, 8.94, 5.56], [9.68, 1.12, 5.05], [6.37, 5.5, 6.97], [4.45, 4.75, 10.17], [3.32, 2.13, 9.55], [3.04, 7.53, 0.2], [1.97, 6.08, 9.05], [9.4, 6.35, 2.04], [3.93, 8.45, 6.88], [7.16, 7.68, 0.48], [1.13, 4.64, 3.54], [0.09, 6.84, 4.07], [5.55, 7.24, 9.19]], "Ta": [[5.19, 6.41, 3.46], [10.54, 5.63, 8.42], [2.68, 8.84, 5.53], [2.89, 8.52, 1.85], [1.29, 3.89, 5.74], [9.65, 5.08, 3.67], [6.65, 8.87, 1.98], [5.83, 5.4, 8.86]]}}, "density": {"method": "The volume that VASP's r²SCAN+rVV10 gave after the learned potential's quench.", "known_error": "It was 4% from the measured density (root mean square) in 45 oxide glasses and dense films.", "g_per_cm3": 8.58}, "thermal_conductivity": {"method": "Calculated by the harmonic theory of Allen and Feldman, in r²SCAN+rVV10 without spin, by our plane-wave PAW DFT code. That relaxed the cell's atoms again at its volume, to 0.003 eV/Å, and found its force constants by perturbation theory, at 500 eV and Γ. They were interpolated to 4×4×4 wavevectors, with the long-ranged forces of the Born charges. A mode's diffusivity sums its couplings to the others by the heat flux, and we gave that sum's delta function a Gaussian's standard deviation of 1.2 meV, which is four spacings of the lower half of the modes. The modes have Bose–Einstein statistics, and the structure is frozen at every temperature. Anharmonicity, the long free paths of sound waves, any electrons' heat and a film's interfaces are left out.", "known_error": "It usually reads low, and it failed its check on films. For about 55 bulk oxide glasses at room temperature, it gave a median 0.8 of the measured value, and 0.65 to 1.1 for eight in ten. About a quarter of those were measured as diffusivities, which we multiplied by our own heat capacities. For 19 oxide and nitride films the median was 0.8 too, but that range was 0.5 to 1.6, and it predicted the changes between one laboratory's films no better than assuming none. In–Zn and In–Ga–Zn oxides read 0.45 to 0.75, and no oxide of Hf or Zr could be checked. Other temperatures are nearly unchecked, and the cold values can be much lower still, as Si₃N₄'s was at 100 K.", "at_300_k_w_per_m_k": 0.817, "along_x_y_and_z_at_300_k_w_per_m_k": [0.81, 0.804, 0.836], "by_temperature_w_per_m_k": {"100 K": 0.368, "150 K": 0.525, "200 K": 0.651, "250 K": 0.747, "300 K": 0.817, "400 K": 0.906, "500 K": 0.957, "600 K": 0.988}}, "dielectric_response": {"method": "Perturbation theory in r²SCAN+rVV10 by our DFT code, on a shifted 2×2×2 mesh, with the ions' part from the harmonic modes at Γ. One soft mode can dominate that part in a cell.", "known_error": "These weren't themselves checked against measurements. In 356 oxide cells both constants were a median 2% above those of a method in VASP, whose static constant erred by about 25% against measured oxides. That one was 1.6 to 1.8 times too high for five of nine films with much La or Zr, and only 0.4 to 0.6 of the four highest measured constants, those of Nb₂O₅, SrTa₂O₆, LaLuO₃ and a bismuth borate.", "electronic_dielectric_constant": 4.33, "static_dielectric_constant": 17.9, "mean_born_charges_e": {"Al": 3.04, "Hf": 5.05, "O": -2.41, "Ta": 5.91}}, "run_times": ["r²SCAN+rVV10 relaxation, perturbation theory with a field and Allen–Feldman sums in our DFT code (103 atoms): 746 s on 16 vCPUs (AMD EPYC)."]}